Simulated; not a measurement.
{"formula": "RhSb3", "space_group": "Im-3", "property": "the elastic constants, and the bulk, shear and Young's moduli", "method": {"name": "small strains, starting from the crystal as relaxed in OFR2", "program": "VASP 6.6.1", "run_in": "OFR2", "as_run": ["VASP strained the relaxed crystal, in OFR2."], "in_general": "The cell is strained slightly along each independent direction, its atoms are relaxed, and the elastic constants are read from the stresses, in the ground state's own method and magnetic order. The moduli are Hill's means for a dense polycrystal at 0 K. They say how a perfect crystal gives at first, and nothing of when it yields or breaks. Our DFT code, VASP or ABINIT gives the forces and stresses, and our own scripts fit the constants to them. Outside our DFT code they also relax the atoms, and they correct VASP's stress for its cutoff."}, "notes": ["VASP strained the relaxed crystal, in OFR2."], "values": {"bulk_modulus_in_GPa": 102, "shear_modulus_in_GPa": 59, "Young's_modulus_in_GPa": 148}, "structure": {"cell": {"a": 9.252}, "sites": [["Rh", "8c", 0.25, 0.25, 0.25], ["Sb", "24g", 0, 0.1543, 0.3398]], "relaxed_in": "OFR2", "starting_structure": "a measured one from the Crystallography Open Database"}, "notes_on_the_results": {"notes": ["Elastic constants in GPa (atoms relaxed under strains of about 2%): C₁₁ = 198, C₁₂ = 53.9, C₄₄ = 51.3.", "A polycrystal, by Hill's mean: bulk modulus 102 GPa, shear modulus 58.8 GPa, Young's modulus 148 GPa, Poisson's ratio 0.26."]}, "run_times": {"this_calculation": ["The learned potential PET-OMat, finite-difference Hessian to precondition DFT's relaxation, 2 runs (16 atoms): 14 to 15 s each on 4 vCPUs (AMD EPYC).", "VASP, OFR2 relaxation in a fixed cell for the elastic constants, 2 runs (16 atoms, 7×7×7 k-mesh, 4 steps): 94 min to 2.6 h each on 32 vCPUs (AMD EPYC).", "Together these used 134 vCPU-hours."]}}